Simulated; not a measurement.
{"formula": "Zn2FeWO6", "space_group": "P1", "property": "electric field gradients and quadrupole couplings", "method": {"name": "r²SCAN+U (U = 2.5 eV on Fe and 3 eV on W)", "program": "dft", "known_error": "In our tests on 74 crystals, none a known magnet or with a U, 83 quadrupole couplings lay typically 10% from the measured ones, but small ones can be far off, and in four salts with nearly degenerate d orbitals Fe's Mössbauer splittings were mostly 1.6 to 3 times too large."}, "notes": ["The gradients are for atoms at rest. Vzz is the tensor's principal value of largest size. A coupling is the size of eQVzz/h, for the isotope's tabulated quadrupole moment Q (Stone, IAEA, INDC(NDS)-0833, 2021). A site's number counts its element's sites in the structure's order.", "Spin–orbit coupling is left out, which can move the gradients at and beside W. In our tests it moved some heavy elements' by next to nothing, and Bi's in Bi₂Se₃ by over half.", "We haven't compared a gradient at W with measurement, so the known error doesn't cover it.", "The gradients are those of the magnetic state, whose order, uneven filling of the orbitals or slight distortion can give a site a gradient or an asymmetry that the structure's symmetry forbids. Where it makes a site's atoms differ, the largest is given. An NQR line leaves out the hyperfine field of that order, which would split it.", "The remaining notes are on the crystal's structure and ground state.", "In our tests on oxides, the gap in r²SCAN with a U missed measured ones by 0.5 eV on average, and was about as often too wide as too narrow.", "r²SCAN+U can choose the wrong magnetic order, or give one to a crystal that really has none."], "caution": "Some of these results are doubtful; see the notes after them.", "values": {"sites": {"Zn1": {"Vzz_1e21_V_per_m2": 15.6, "asymmetry": 0.04, "Vzz_axis": "at 84° to its shortest bond (to O)", "isotope": "67Zn", "quadrupole_coupling_size_MHz": 46.1, "highest_NQR_line_MHz": 13.8}, "Zn2": {"Vzz_1e21_V_per_m2": 2.57, "asymmetry": 0.64, "Vzz_axis": "at 82° to its shortest bond (to O)", "isotope": "67Zn", "quadrupole_coupling_size_MHz": 7.58, "highest_NQR_line_MHz": 2.13}, "Fe": {"Vzz_1e21_V_per_m2": 17.0, "asymmetry": 0.07}, "W": {"Vzz_1e21_V_per_m2": 8.16, "asymmetry": 0.47}, "O1": {"Vzz_1e21_V_per_m2": -3.81, "asymmetry": 0.43, "isotope": "17O", "quadrupole_coupling_size_MHz": 2.36, "highest_NQR_line_MHz": 0.684}, "O2": {"Vzz_1e21_V_per_m2": -4.11, "asymmetry": 0.36, "isotope": "17O", "quadrupole_coupling_size_MHz": 2.55, "highest_NQR_line_MHz": 0.746}, "O3": {"Vzz_1e21_V_per_m2": -2.77, "asymmetry": 0.98, "isotope": "17O", "quadrupole_coupling_size_MHz": 1.71, "highest_NQR_line_MHz": 0.455}, "O4": {"Vzz_1e21_V_per_m2": -3.53, "asymmetry": 0.56, "isotope": "17O", "quadrupole_coupling_size_MHz": 2.19, "highest_NQR_line_MHz": 0.622}, "O5": {"Vzz_1e21_V_per_m2": -2.85, "asymmetry": 0.71, "isotope": "17O", "quadrupole_coupling_size_MHz": 1.76, "highest_NQR_line_MHz": 0.489}, "O6": {"Vzz_1e21_V_per_m2": -2.86, "asymmetry": 0.6, "isotope": "17O", "quadrupole_coupling_size_MHz": 1.77, "highest_NQR_line_MHz": 0.501}}}, "structure": {"cell": {"a": 5.173, "b": 5.198, "c": 5.505, "alpha": 91.32, "beta": 117.14, "gamma": 119.27}, "sites": [["Zn", "1a", 0, 0, 0], ["Zn", "1a", 0.0673, 0.534, 0.6097], ["Fe", "1a", 0.485, 0.2409, 0.736], ["W", "1a", 0.4946, 0.748, 0.2449], ["O", "1a", 0.0117, 0.6405, 0.9567], ["O", "1a", 0.3155, 0.3617, 0.9542], ["O", "1a", 0.3262, 0.4987, 0.4425], ["O", "1a", 0.5921, 0.9462, 0.965], ["O", "1a", 0.6052, 0.113, 0.4529], ["O", "1a", 0.9393, 0.8259, 0.4436]], "relaxed_in": "r²SCAN+U (U = 2.5 eV on Fe and 3 eV on W)", "starting_structure": "a calculated one from the Alexandria database"}, "ground_state": {"method": "r²SCAN+U", "program": "dft", "energy_above_hull_meV_per_atom": 64, "magnetic_order": "antiferromagnetic"}, "notes_on_the_results": {"notes": ["Where the asymmetry is near 1, Vzz's sign and axis say little.", "The remaining notes are on the crystal's structure and ground state.", "The electrons with a U may settle in several states, and this is the lowest that a search found in this cell."]}, "run_times": {"this_property": ["r²SCAN+U single point with electric field gradients (20 atoms, 196 k-points, spin-polarised): 52 s on 16 vCPUs (AMD EPYC)."]}}